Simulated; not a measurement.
{"formula": "Mn4Rh8Ga3Ge", "space_group": "R-3m", "property": "electric field gradients and quadrupole couplings", "method": {"name": "r²SCAN", "program": "dft", "known_error": "In our tests on 74 crystals, none a known magnet or with a U, 83 quadrupole couplings lay typically 10% from the measured ones, but small ones can be far off, and in four salts with nearly degenerate d orbitals Fe's Mössbauer splittings were mostly 1.6 to 3 times too large."}, "notes": ["The gradients are for atoms at rest. Vzz is the tensor's principal value of largest size. A coupling is the size of eQVzz/h, for the isotope's tabulated quadrupole moment Q (Stone, IAEA, INDC(NDS)-0833, 2021). A site's number counts its element's sites in the structure's order.", "The gradients are those of the magnetic state, whose order, uneven filling of the orbitals or slight distortion can give a site a gradient or an asymmetry that the structure's symmetry forbids. Where it makes a site's atoms differ, the largest is given. An NQR line leaves out the hyperfine field of that order, which would split it.", "The remaining notes are on the crystal's structure and ground state.", "r²SCAN can give a metal moments that are too large, or that the real one lacks, and can choose the wrong order."], "caution": "The crystal's structure or ground state is in some doubt; see the notes after the results.", "values": {"sites": {"Mn1": {"Vzz_1e21_V_per_m2": -0.07, "asymmetry": 0.0, "isotope": "55Mn", "quadrupole_coupling_size_MHz": 0.598, "highest_NQR_line_MHz": 0.179}, "Mn2": {"Vzz_1e21_V_per_m2": 0.16, "asymmetry": 0.0, "isotope": "55Mn", "quadrupole_coupling_size_MHz": 1.24, "highest_NQR_line_MHz": 0.373}, "Rh1": {"Vzz_1e21_V_per_m2": -0.09, "asymmetry": 0.0}, "Rh2": {"Vzz_1e21_V_per_m2": -1.29, "asymmetry": 0.0}, "Rh3": {"Vzz_1e21_V_per_m2": -0.07, "asymmetry": 0.0}, "Rh4": {"Vzz_1e21_V_per_m2": 1.48, "asymmetry": 0.0}, "Ga1": {"Vzz_1e21_V_per_m2": 0.17, "asymmetry": 0.0, "Vzz_axis": "along c (towards a neighbouring Rh)", "isotope": "69Ga", "quadrupole_coupling_size_MHz": 0.692, "highest_NQR_line_MHz": 0.346}, "Ga2": {"Vzz_1e21_V_per_m2": 0.13, "asymmetry": 0.0, "Vzz_axis": "along c (towards a neighbouring Rh)", "isotope": "69Ga", "quadrupole_coupling_size_MHz": 0.52, "highest_NQR_line_MHz": 0.26}, "Ge": {"Vzz_1e21_V_per_m2": -0.72, "asymmetry": 0.0, "isotope": "73Ge", "quadrupole_coupling_size_MHz": 3.39, "highest_NQR_line_MHz": 0.565}}}, "structure": {"cell": {"a": 4.258, "c": 41.723}, "sites": [["Mn", "6c", 0, 0, 0.1243], ["Mn", "6c", 0, 0, 0.375], ["Rh", "6c", 0, 0, 0.0627], ["Rh", "6c", 0, 0, 0.1868], ["Rh", "6c", 0, 0, 0.3125], ["Rh", "6c", 0, 0, 0.4383], ["Ga", "3a", 0, 0, 0], ["Ga", "6c", 0, 0, 0.2502], ["Ge", "3b", 0, 0, 0.5]], "relaxed_in": "r²SCAN", "starting_structure": "a guess, made by putting other elements into another crystal's structure, and relaxing or resizing it with learned potentials"}, "ground_state": {"method": "r²SCAN", "program": "dft", "energy_above_hull_meV_per_atom": 0, "magnetic_order": "ferromagnetic", "kind_of_order_is_decided_in_this_method": false}, "notes_on_the_results": {"notes": ["By Löwdin's projections, Ga1's p orbital along the axis of Vzz holds 0.83 electrons, and the two across it 0.82 each on average; Ga2's p orbital along the axis of Vzz holds 0.83 electrons, and the two across it 0.83 each on average. These counts move charge from anions to cations, so they compare only between sites with like neighbours, and to about 0.03 electron. In our tests an imbalance of under 0.2 electron followed the gradient poorly.", "At Mn1, Mn2, Rh1, Rh2, Rh3, Rh4 and Ge, a coarser mesh of k-points may change the gradient by up to a quarter, or by 0.04 × 10²¹ V/m² where it is small.", "The remaining notes are on the crystal's structure and ground state.", "The magnetic order is undecided, since the lowest states are too close to rank with confidence."]}, "run_times": {"this_property": ["r²SCAN single point with electric field gradients, 2 runs (16 atoms, spin-polarised): 32 s (432 k-points) and 67 s (1,024 k-points) on 16 vCPUs (AMD EPYC).", "r²SCAN single point (16 atoms, 1,024 k-points, spin-polarised): 89 s on 16 vCPUs (AMD EPYC).", "Together these used 50 vCPU-minutes."]}}